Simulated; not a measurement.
{"formula": "SrBiS2F", "space_group": "P4/nmm", "property": "Seebeck coefficient against doping and temperature", "of": {"carriers": "electrons"}, "method": {"name": "Boltzmann equation at a constant relaxation time, on r²SCAN's bands with spin–orbit coupling and without rVV10", "program": "The DFT code and BoltzTraP2 26.3.1", "known_error": "In our tests on 18 doped crystals with gaps under 1 eV in r²SCAN, it missed 76 measured coefficients by 24 μV/K in the median, and nine in ten by under 100. Our checks add no k-points between the lines that a note describes, so a value can occasionally be off by several times what they show, above all where many bands cross near an edge, as in a supercell."}, "notes": ["The undoped values hang on the gap, and the coefficient above all on the assumption that electrons and holes have the same relaxation time. At 300 K they hold only for a perfect crystal, since a real one's defects can outnumber so few carriers.", "Each mass is that of one parabolic band with as many electrons and the same conductivity or Seebeck coefficient. Those are of the electrons alone, and count the undoped crystal's own among them.", "While one sign of carrier conducts, the coefficient depends on how the relaxation time changes with energy, and not on its length. The second set of values has scattering in proportion to the density of states, which in doped crystals missed measurements by more, nearly always falling short, and sometimes had the wrong sign.", "The highest power factor is sought among the dopings of 10¹⁷ to 10²¹ per cm³ that give the coefficient the carriers' own sign, and leave the Fermi level within 0.5 eV of the gap.", "Doping only moves the Fermi level in the static crystal's bands, which is crude at 10²¹ per cm³. Phonon drag and polarons are left out, and whether the crystal can be so doped or so heated isn't calculated.", "The remaining notes are on the crystal's structure and ground state.", "The ground state's two gaps alone don't show whether spin–orbit coupling has inverted the bands.", "Without spin–orbit coupling, the gap in r²SCAN+rVV10 of a compound of Pb, Bi or Po can be far wider than the real one, as it is in PbTe and Bi₂Te₃.", "With spin–orbit coupling a gap in r²SCAN+rVV10 is usually too narrow, unless the bands are inverted, so it needn't be nearer the real one than the gap without."], "caution": "Some of these results are doubtful; see the notes after them.", "structure": {"origin_choice": 2, "cell": {"a": 4.03, "c": 13.905}, "sites": [["Sr", "2c", 0.25, 0.25, 0.1031], ["Bi", "2c", 0.25, 0.25, 0.6315], ["S", "2c", 0.25, 0.25, 0.3891], ["S", "2c", 0.25, 0.25, 0.81], ["F", "2a", 0.75, 0.25, 0]], "relaxed_in": "r²SCAN+rVV10", "starting_structure": "a measured one from the Crystallography Open Database"}, "values": {"net_doping_per_cm3": [1e+18, 1e+19, 1e+20, 1e+21], "seebeck_coefficient_microvolt_per_K": {"300 K": [-473, -276, -91, -18], "600 K": [-363, -335, -144, -39], "900 K": [-148, -276, -182, -61]}, "seebeck_coefficient_with_scattering_by_density_of_states_microvolt_per_K": {"300 K": [-473, -276, -88, -1], "600 K": [-406, -326, -127, -3], "900 K": [-220, -287, -153, -9]}, "seebeck_coefficient_by_axis_microvolt_per_K": {"a": {"300 K": [-473, -276, -91, -18], "600 K": [-363, -335, -144, -39], "900 K": [-148, -276, -182, -61]}, "c": {"300 K": [-406, -209, -45, -21], "600 K": [32, -266, -101, -51], "900 K": [317, 84, -138, -77]}}, "conductivity_over_relaxation_time_1e18_per_ohm_m_s": {"300 K": [0.15, 1.4, 13, 78], "600 K": [0.2, 1.3, 12, 78], "900 K": [1.1, 1.7, 12, 78]}, "conductivity_over_relaxation_time_by_axis_1e18_per_ohm_m_s": {"a": {"300 K": [0.22, 2.1, 19, 120], "600 K": [0.3, 2.0, 19, 120], "900 K": [1.6, 2.5, 18, 120]}, "c": {"300 K": [0.0001, 0.0009, 0.0042, 0.017], "600 K": [0.00013, 0.00054, 0.0036, 0.017], "900 K": [0.001, 0.00086, 0.0031, 0.018]}}, "undoped_seebeck_coefficient_microvolt_per_K": {"300 K": -215, "600 K": -141, "900 K": -120}, "undoped_seebeck_coefficient_with_scattering_by_density_of_states_microvolt_per_K": {"300 K": -430, "600 K": -256, "900 K": -202}, "undoped_seebeck_coefficient_by_axis_microvolt_per_K": {"a": {"300 K": -216, "600 K": -141, "900 K": -120}, "c": {"300 K": 438, "600 K": 327, "900 K": 337}}, "undoped_conductivity_over_relaxation_time_1e18_per_ohm_m_s": {"300 K": 0.00054, "600 K": 0.14, "900 K": 1.0}, "undoped_conductivity_over_relaxation_time_by_axis_1e18_per_ohm_m_s": {"a": {"300 K": 0.00081, "600 K": 0.21, "900 K": 1.5}, "c": {"300 K": 8.2e-07, "600 K": 0.00015, "900 K": 0.0011}}, "undoped_carriers_of_each_sign_per_cm3": {"300 K": 2300000000000000.0, "600 K": 6.7e+17, "900 K": 5.5e+18}, "fermi_level_above_the_conduction_band_bottom_eV": {"300 K": [-0.09, -0.03, 0.07, 0.47], "600 K": [-0.21, -0.1, 0.05, 0.46], "900 K": [-0.23, -0.17, 0.02, 0.45]}, "conductivity_mass_in_electron_masses": {"300 K": [0.19, 0.2, 0.22, 0.36], "600 K": [0.21, 0.22, 0.23, 0.36], "900 K": [0.23, 0.23, 0.24, 0.36]}, "seebeck_mass_in_electron_masses": {"300 K": [0.86, 0.84, 0.69, 0.61], "600 K": [0.7, 0.69, 0.62, 0.65], "900 K": [0.63, 0.63, 0.59, 0.7]}, "highest_power_factor_over_relaxation_time_1e10_W_per_m_K2_s": {"300 K": 14, "600 K": 27, "900 K": 39}, "doping_at_that_power_factor_per_cm3": {"300 K": 3e+19, "600 K": 7e+19, "900 K": 1e+20}, "seebeck_coefficient_at_that_power_factor_microvolt_per_K": {"300 K": -172, "600 K": -169, "900 K": -167}, "gap_of_these_bands_eV": 0.51}, "ground_state": {"method": "r²SCAN+rVV10", "program": "dft", "energy_above_hull_meV_per_atom": 0, "magnetic_order": "none"}, "notes_on_the_results": {"notes": ["The undoped crystal's own electrons and holes change the coefficient by 10 μV/K or more up to 10¹⁸ per cm³ at 600 K and up to 10¹⁹ at 900 K, and the second set's often at heavier doping and lower temperature too. Those values hang on the gap, and on giving electrons and holes the same relaxation time. r²SCAN usually makes a gap too narrow. HSE06 gives these bands a gap of 0.70 eV.", "The bands have a gap of 0.51 eV, against a gap of 1.02 eV without spin–orbit coupling.", "The sums count the calculated bands' states within 1.2 eV of the band edges, with BoltzTraP2's limit on the Fermi function's argument (fd._FD_XMAX) set to 60. For the second set, our script finds the mean squared velocity at each energy in bins of 0.005 meV, on up to eight randomly shifted k-meshes.", "BoltzTraP2 interpolated the bands from 346 k-points that symmetry leaves distinct, and misses further points near the edges by about 1 meV. The crystal's lattice planes lie up to 13.9 Å apart, so each k-point near a band edge was put on a line of 12 across the zone, at right angles to those planes. As a check, the sums were repeated with lines of half as many, and with a Fourier series that is smoother from one line to the next, each time with other random shifts. That changes the given tables of Seebeck coefficients and conductivities by 5% or less, with a coefficient's size taken as at least 86 μV/K and at most 500.", "The values without an axis are for grains of all orientations side by side. It can conduct under 5% as well along c as it does at best, so the coefficient there is of little use, and a few carriers of the other sign can set it."]}, "run_times": {"this_property": ["r²SCAN single point, 2 runs (10 atoms): 7 s (36 k-points) and 11 s (243 k-points) on 4 vCPUs (AMD EPYC).", "r²SCAN single point with band energies, 5 runs (10 atoms, 36 k-points): from 6 s (bands at 8 k-points) to 10 s (bands at 41 k-points) on 4 vCPUs (AMD EPYC), summing to 38 s.", "r²SCAN+SOC single point with band energies, 4 runs (10 atoms, 36 k-points): from 11 s (bands at 30 k-points) to 28 s (bands at 102 k-points) on 16 vCPUs (AMD EPYC), summing to 77 s.", "r²SCAN+SOC single point with band energies (10 atoms, 36 k-points, bands at 120 k-points): 84 s on 4 vCPUs (Intel Xeon).", "BoltzTraP2, band interpolation and Boltzmann transport, 3 runs (10 atoms, 8 bands): from 34 s to 64 s (both of those: 346 irreducible k-points) on 4 vCPUs (AMD EPYC), summing to 2.3 min.", "Together these used 39 vCPU-minutes."]}}